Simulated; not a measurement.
{"formula": "C8H12O4", "space_group": "P-1", "property": "spin–orbit splittings at the band edges", "method": {"name": "r²SCAN with spin–orbit coupling", "program": "dft", "known_error": "In our tests on 11 semiconductors with no atom heavier than tellurium, r²SCAN's split-off energies were typically 5% under the measured ones (in Carrier and Wei, arXiv:cond-mat/0403409), while its gaps are usually too narrow, and its spin splittings have had only one test against measurement (Sakano et al., arXiv:1205.3005)."}, "notes": ["The bands, and so the gap, were made self-consistent with spin–orbit coupling, with no atom moved.", "The crystal has an inversion, which with time reversal keeps every level twofold, so no band's spins are split.", "Coordinates of k are in the reciprocal axes of the conventional cell.", "The remaining notes are on the crystal's structure and ground state.", "In a crystal of molecules, the gap in r²SCAN+rVV10 was typically 35 to 45% narrower than by G₀W₀ in our tests."], "values": {"r²SCAN_gap_without_the_coupling_eV": 4.88, "r²SCAN_gap_with_the_coupling_eV": 4.88, "valence_top_at": "near k = (0.58, 0.42, 0.25)", "conduction_bottom_at": "zone-boundary point k = (0.5, 0.5, 0)", "valence_spin_splitting_meV": 0, "valence_spin_splitting_coefficient_α_eV_Å": 0, "conduction_spin_splitting_meV": 0, "conduction_spin_splitting_coefficient_α_eV_Å": 0}, "structure": {"cell": {"a": 5.811, "b": 7.289, "c": 9.81, "alpha": 83.95, "beta": 77.49, "gamma": 73.97}, "sites": [["C", "2i", 0.0841, 0.3719, 0.2115], ["C", "2i", 0.1063, 0.6605, 0.8589], ["C", "2i", 0.1829, 0.8787, 0.2153], ["C", "2i", 0.1959, 0.0572, 0.1182], ["C", "2i", 0.29, 0.1882, 0.1955], ["C", "2i", 0.3475, 0.0727, 0.33], ["C", "2i", 0.387, 0.8654, 0.2957], ["C", "2i", 0.391, 0.722, 0.4188], ["H", "2i", -0.0001, 0.5934, 0.6801], ["H", "2i", 0.141, 0.4968, 0.1599], ["H", "2i", 0.1597, 0.1244, 0.7347], ["H", "2i", 0.1938, 0.1081, 0.4179], ["H", "2i", 0.2226, 0.7515, 0.1549], ["H", "2i", 0.2309, 0.768, 0.5011], ["H", "2i", 0.3069, 0.0205, 0.0158], ["H", "2i", 0.3541, 0.3159, 0.8281], ["H", "2i", 0.3951, 0.5822, 0.386], ["H", "2i", 0.4547, 0.2181, 0.1311], ["H", "2i", 0.5082, 0.0938, 0.3599], ["H", "2i", 0.4452, 0.2924, 0.5393], ["O", "2i", 0.0418, 0.8349, 0.9074], ["O", "2i", 0.0403, 0.0964, 0.6885], ["O", "2i", 0.2975, 0.5478, 0.876], ["O", "2i", 0.3847, 0.1828, 0.8031]], "relaxed_in": "r²SCAN+rVV10", "starting_structure": "a measured one from the Crystallography Open Database"}, "ground_state": {"method": "r²SCAN+rVV10", "program": "dft", "energy_above_hull_meV_per_atom": 156, "magnetic_order": "none"}, "notes_on_the_results": {"notes": ["Without the coupling, neither edge is a threefold level that lies clear of the other bands, so no split-off energy is given.", "The remaining notes are on the crystal's structure and ground state.", "Its volume ends 7% smaller than in the measured structure from which it began. The calculation leaves out thermal and zero-point expansion."]}, "run_times": {"this_property": ["r²SCAN single point, 2 runs (48 atoms): 11 s (24 k-points) and 20 s (112 k-points) on 16 vCPUs (Intel Xeon).", "r²SCAN single point with band energies, 3 runs (48 atoms, 24 k-points): from 10 s (bands at 39 k-points) to 19 s (bands at 115 k-points) on 16 vCPUs (Intel Xeon), summing to 44 s.", "r²SCAN+SOC single point with band energies (48 atoms, 24 k-points, with a search for the band edges over many further k-points): 19 s on 16 vCPUs (Intel Xeon).", "Together these used 25 vCPU-minutes."]}}